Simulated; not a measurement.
{"material": "amorphous B₅₃Si₄₇ oxynitride with 32% N", "nominal_atomic_percent": {"B": 21.24, "N": 19.18, "O": 40.75, "Si": 18.83}, "how_its_cells_were_made": "The learned potential PET-MAD-S 1.6 cooled 6 melts of about 101 atoms (starting temperature 3900 to 4300 K) at 110 to 120 K/ps, with its pressure corrected to DFT's, to 45% of their starting temperature, and then to 300 K in a few ps. VASP, in r²SCAN+rVV10 without spin, then relaxed each glass's atoms and volume at 0 K. Springs kept the hot anions from pairing. So fast a quench leaves more disorder than a real glass has, and the composition may really crystallise or unmix.", "caution": "Some of these results are doubtful; see the notes after them.", "cell": "Number 2 of 6. One cell's values scatter about the glass's.", "atoms_in_the_cell": {"B": 22, "N": 20, "O": 41, "Si": 19}, "structure": {"method": "A learned potential's quench, last relaxed in r²SCAN+rVV10 by our DFT code.", "cubic_cell_side_angstrom": 11.251, "positions_angstrom": {"B": [[6.94, 7.79, 4.94], [10.41, 11.07, 1.58], [4.87, 6.4, 4.34], [0.21, 2.93, 1.88], [7.99, 4.15, 1.24], [3.66, 9.81, 6.59], [8.92, 0.92, 4.34], [4.92, 7.81, 6.39], [4.48, 2.3, 10.6], [10.92, 3.27, 8.01], [10.65, 5.76, 7.72], [0.43, 1.32, 0.19], [6.09, 7.79, 2.66], [4.01, 1.05, 6.21], [4.89, 0.21, 4.75], [1.39, 2.97, 4.09], [1.48, 6.69, 9.05], [0.17, 9.87, 3.33], [9.36, 3.98, 6.24], [1.29, 7.84, 2.47], [1.15, 10.83, 10.0], [2.19, 7.58, 0.2]], "N": [[3.61, 7.58, 0.6], [4.36, 10.88, 5.99], [10.39, 4.43, 7.29], [9.98, 0.76, 5.32], [0.44, 0.33, 1.28], [7.91, 3.96, 11.21], [5.06, 6.78, 3.01], [6.88, 8.47, 3.69], [9.48, 4.24, 4.91], [7.98, 11.03, 4.67], [7.37, 1.86, 9.24], [5.41, 10.91, 3.53], [3.65, 8.38, 6.11], [3.6, 1.37, 10.58], [8.41, 0.39, 7.6], [4.69, 10.19, 0.65], [1.15, 2.35, 2.82], [0.96, 10.99, 3.91], [3.05, 0.29, 1.94], [1.3, 2.19, 5.3]], "O": [[10.05, 2.4, 8.6], [5.42, 3.18, 10.59], [2.88, 10.1, 7.68], [7.95, 8.33, 8.41], [3.68, 9.01, 2.91], [4.01, 5.54, 4.83], [9.51, 9.44, 6.56], [6.21, 10.36, 8.45], [9.89, 6.86, 7.3], [1.0, 2.88, 8.01], [2.23, 6.89, 2.89], [1.76, 4.29, 4.08], [1.24, 8.06, 1.13], [5.62, 7.99, 7.49], [0.62, 10.04, 9.01], [0.36, 6.01, 8.68], [7.87, 7.67, 5.84], [1.67, 7.02, 10.35], [1.7, 6.43, 5.65], [7.71, 10.66, 10.42], [6.14, 8.14, 1.36], [0.29, 2.63, 0.52], [4.6, 1.56, 5.03], [5.68, 7.07, 5.35], [10.43, 3.68, 2.33], [2.44, 7.06, 8.13], [10.27, 10.15, 2.61], [7.43, 10.44, 1.94], [0.62, 8.58, 3.39], [3.24, 1.66, 7.12], [0.98, 8.7, 6.69], [2.22, 10.36, 10.7], [2.72, 4.15, 6.52], [8.79, 1.92, 3.44], [8.34, 3.13, 6.79], [9.4, 0.32, 0.83], [6.97, 1.45, 0.6], [5.71, 8.29, 10.04], [0.76, 0.06, 6.71], [8.02, 4.29, 2.53], [0.61, 0.83, 10.19]], "Si": [[8.95, 10.91, 6.16], [5.01, 8.56, 0.22], [7.39, 0.13, 8.97], [2.18, 7.61, 6.63], [2.5, 5.1, 5.24], [1.51, 0.68, 2.55], [7.02, 2.66, 10.72], [2.03, 2.72, 6.79], [3.63, 7.48, 2.33], [8.87, 8.04, 7.09], [0.43, 0.69, 5.26], [6.4, 8.77, 8.68], [9.24, 3.55, 3.47], [7.02, 10.25, 3.49], [8.56, 2.09, 8.0], [3.37, 11.25, 0.22], [7.82, 0.08, 0.66], [4.26, 10.42, 2.35], [1.26, 10.04, 7.54]]}}, "density": {"method": "The volume that VASP's r²SCAN+rVV10 gave after the learned potential's quench.", "known_error": "It was 4% from the measured density (root mean square) in 45 oxide glasses and dense films.", "caution": "Some of these results are doubtful; see the notes after them.", "g_per_cm3": 1.99, "notes_on_the_results": {"caution": ["In this cell, 9.4% of the volume lies over 2.2 Å from any atom, where another cell of this glass has 1%. Such holes can put the density, the conductivity and the dielectric constants far under a dense film's."]}}, "thermal_conductivity": {"method": "Calculated by the harmonic theory of Allen and Feldman, in r²SCAN+rVV10 without spin, by our plane-wave PAW DFT code. That relaxed the cell's atoms again at its volume, to 0.003 eV/Å, and found its force constants by perturbation theory, at 500 eV and Γ. They were interpolated to 4×4×4 wavevectors, with the long-ranged forces of the Born charges. A mode's diffusivity sums its couplings to the others by the heat flux, and we gave that sum's delta function a Gaussian's standard deviation of 1.9 meV, which is four spacings of the lower half of the modes. The modes have Bose–Einstein statistics, and the structure is frozen at every temperature. Anharmonicity, the long free paths of sound waves, any electrons' heat and a film's interfaces are left out.", "known_error": "It usually reads low, and it failed its check on films. For about 55 bulk oxide glasses at room temperature, it gave a median 0.8 of the measured value, and 0.65 to 1.1 for eight in ten. About a quarter of those were measured as diffusivities, which we multiplied by our own heat capacities. For 19 oxide and nitride films the median was 0.8 too, but that range was 0.5 to 1.6, and it predicted the changes between one laboratory's films no better than assuming none. In–Zn and In–Ga–Zn oxides read 0.45 to 0.75, and no oxide of Hf or Zr could be checked. Other temperatures are nearly unchecked, and the cold values can be much lower still, as Si₃N₄'s was at 100 K.", "at_300_k_w_per_m_k": 0.643, "along_x_y_and_z_at_300_k_w_per_m_k": [0.588, 0.549, 0.791], "by_temperature_w_per_m_k": {"100 K": 0.294, "150 K": 0.417, "200 K": 0.511, "250 K": 0.584, "300 K": 0.643, "400 K": 0.727, "500 K": 0.784, "600 K": 0.823}}, "dielectric_response": {"method": "Perturbation theory in r²SCAN+rVV10 by our DFT code, on a shifted 2×2×2 mesh, with the ions' part from the harmonic modes at Γ. One soft mode can dominate that part in a cell.", "known_error": "These weren't themselves checked against measurements. In 356 oxide cells both constants were a median 2% above those of a method in VASP, whose static constant erred by about 25% against measured oxides. That one was 1.6 to 1.8 times too high for five of nine films with much La or Zr, and only 0.4 to 0.6 of the four highest measured constants, those of Nb₂O₅, SrTa₂O₆, LaLuO₃ and a bismuth borate.", "electronic_dielectric_constant": 2.37, "static_dielectric_constant": 3.85, "mean_born_charges_e": {"B": 2.02, "N": -1.86, "O": -1.61, "Si": 3.1}}, "notes_on_the_results": {"caution": ["In this cell, as last relaxed in r²SCAN+rVV10 by our DFT code, boron has only two neighbours within 2 Å at 2 of 22 sites. The learned potential's fast quench often leaves such atoms, which a real glass needn't have. In r²SCAN+rVV10, cells with them typically have a harmonic mode at 1,800 to 2,100 cm⁻¹, which cells without them lack."]}, "run_times": ["r²SCAN+rVV10 relaxation, perturbation theory with a field and Allen–Feldman sums in our DFT code (102 atoms): 473 s on 16 vCPUs (AMD EPYC)."]}